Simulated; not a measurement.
{"series": "A free film of tetragonal (P4₂/nmc) Hf0.5Zr0.5O2 with (112) faces, 8 layers of cations thick, at its crystal's own lattice, with n × (O replaced by NH) on each face of the cell", "what_changes": "the number n", "about": "These values are gathered from the members' own records, and the series may have further members that aren't given here. A pair of members is compared in the methods that have both. The methods disagree on it if two put it in opposite orders, each by more than any stated margin, and it's otherwise too close to tell if one is within that margin. Signs are counted likewise. A percentage is null where the mean size is within the margin. Agreement between methods doesn't show that they're right.", "quantities": [{"quantity": "the mean surface energy of its two faces, against free NH3 and H2O at 0 K, in J/m²", "methods_and_checks": ["Single points, in VASP unless another code is named, on r²SCAN+rVV10 structures that the learned potential PET-MAD searched, at 0 K with static nuclei. One-shot HSE06 is HSE06's energy and levels on r²SCAN+rVV10's orbitals, without self-consistency. It hasn't been checked against measurements. A search with twice the effort, from another seed, found a lower form, by over 0.02 J/m², in 3 of 34 films with an ending or moved ions that keep their phase. The largest gain was 0.09 J/m², or 8% of their mean surface energy. The records give the forms so found, but a film with no such start may have missed as much."], "members": [{"member": "n = 1", "note": "A film that we count as having left this phase is 0.07 J/m² lower in r²SCAN+rVV10.", "r²SCAN+rVV10": 2.337, "r²SCAN": 2.096, "PBEsol": 1.918, "LDA": 2.184, "one-shot HSE06": 1.914, "HSE06": 1.912}, {"member": "n = 3", "note": "A film that we count as having left this phase is 0.04 J/m² lower in r²SCAN+rVV10.", "r²SCAN+rVV10": 3.092, "r²SCAN": 2.88, "PBEsol": 2.626, "LDA": 2.882, "one-shot HSE06": 2.643, "HSE06": 2.641}], "agreement": {"margin": 0.02, "all methods": {"on_each_member's_sign": {"agree": 2, "disagree": 0}, "on_each_pair's_order": {"agree": 1, "disagree": 0}}, "r²SCAN against r²SCAN+rVV10": {"on_each_member's_sign": {"agree": 2, "disagree": 0}, "on_each_pair's_order": {"agree": 1, "disagree": 0}, "mean_difference": -0.227, "mean_absolute_difference_as_percent_of_the_mean_size": 8.3, "mean_absolute_difference_in_changes_between_members_as_percent_of_their_mean_size": 3.8}, "PBEsol against r²SCAN+rVV10": {"on_each_member's_sign": {"agree": 2, "disagree": 0}, "on_each_pair's_order": {"agree": 1, "disagree": 0}, "mean_difference": -0.443, "mean_absolute_difference_as_percent_of_the_mean_size": 16.3, "mean_absolute_difference_in_changes_between_members_as_percent_of_their_mean_size": 6.2}, "LDA against r²SCAN+rVV10": {"on_each_member's_sign": {"agree": 2, "disagree": 0}, "on_each_pair's_order": {"agree": 1, "disagree": 0}, "mean_difference": -0.181, "mean_absolute_difference_as_percent_of_the_mean_size": 6.7, "mean_absolute_difference_in_changes_between_members_as_percent_of_their_mean_size": 7.5}, "one-shot HSE06 against r²SCAN+rVV10": {"on_each_member's_sign": {"agree": 2, "disagree": 0}, "on_each_pair's_order": {"agree": 1, "disagree": 0}, "mean_difference": -0.436, "mean_absolute_difference_as_percent_of_the_mean_size": 16.1, "mean_absolute_difference_in_changes_between_members_as_percent_of_their_mean_size": 3.4}, "HSE06 against r²SCAN+rVV10": {"on_each_member's_sign": {"agree": 2, "disagree": 0}, "on_each_pair's_order": {"agree": 1, "disagree": 0}, "mean_difference": -0.438, "mean_absolute_difference_as_percent_of_the_mean_size": 16.1, "mean_absolute_difference_in_changes_between_members_as_percent_of_their_mean_size": 3.4}}}, {"quantity": "the film's energy over the compound's usual crystal, against free NH3 and H2O at 0 K, in meV per cation", "methods_and_checks": ["Single points, in VASP unless another code is named, on r²SCAN+rVV10 structures that the learned potential PET-MAD searched, at 0 K with static nuclei. One-shot HSE06 is HSE06's energy and levels on r²SCAN+rVV10's orbitals, without self-consistency. It hasn't been checked against measurements. A search with twice the effort, from another seed, found a lower form, by over 0.02 J/m², in 3 of 34 films with an ending or moved ions that keep their phase. The largest gain was 0.09 J/m², or 8% of their mean surface energy. The records give the forms so found, but a film with no such start may have missed as much."], "members": [{"member": "n = 1", "note": "A film that we count as having left this phase is 0.07 J/m² lower in r²SCAN+rVV10.", "r²SCAN+rVV10": 763.6, "r²SCAN": 713.6, "PBEsol": 655.5, "LDA": 709.6, "one-shot HSE06": 673.5, "HSE06": 671.9}, {"member": "n = 3", "note": "A film that we count as having left this phase is 0.04 J/m² lower in r²SCAN+rVV10.", "r²SCAN+rVV10": 979.5, "r²SCAN": 938.2, "PBEsol": 857.8, "LDA": 909.2, "one-shot HSE06": 882.0, "HSE06": 880.4}], "agreement": {"margin": 3.0, "all methods": {"on_each_member's_sign": {"agree": 2, "disagree": 0}, "on_each_pair's_order": {"agree": 1, "disagree": 0}}, "r²SCAN against r²SCAN+rVV10": {"on_each_member's_sign": {"agree": 2, "disagree": 0}, "on_each_pair's_order": {"agree": 1, "disagree": 0}, "mean_difference": -45.6, "mean_absolute_difference_as_percent_of_the_mean_size": 5.2, "mean_absolute_difference_in_changes_between_members_as_percent_of_their_mean_size": 4.0}, "PBEsol against r²SCAN+rVV10": {"on_each_member's_sign": {"agree": 2, "disagree": 0}, "on_each_pair's_order": {"agree": 1, "disagree": 0}, "mean_difference": -115.0, "mean_absolute_difference_as_percent_of_the_mean_size": 13.2, "mean_absolute_difference_in_changes_between_members_as_percent_of_their_mean_size": 6.3}, "LDA against r²SCAN+rVV10": {"on_each_member's_sign": {"agree": 2, "disagree": 0}, "on_each_pair's_order": {"agree": 1, "disagree": 0}, "mean_difference": -62.1, "mean_absolute_difference_as_percent_of_the_mean_size": 7.1, "mean_absolute_difference_in_changes_between_members_as_percent_of_their_mean_size": 7.5}, "one-shot HSE06 against r²SCAN+rVV10": {"on_each_member's_sign": {"agree": 2, "disagree": 0}, "on_each_pair's_order": {"agree": 1, "disagree": 0}, "mean_difference": -93.8, "mean_absolute_difference_as_percent_of_the_mean_size": 10.8, "mean_absolute_difference_in_changes_between_members_as_percent_of_their_mean_size": 3.4}, "HSE06 against r²SCAN+rVV10": {"on_each_member's_sign": {"agree": 2, "disagree": 0}, "on_each_pair's_order": {"agree": 1, "disagree": 0}, "mean_difference": -95.4, "mean_absolute_difference_as_percent_of_the_mean_size": 10.9, "mean_absolute_difference_in_changes_between_members_as_percent_of_their_mean_size": 3.4}}}, {"quantity": "the film's gap, in eV", "methods_and_checks": ["Single points, in VASP unless another code is named, on r²SCAN+rVV10 structures that the learned potential PET-MAD searched, at 0 K with static nuclei. One-shot HSE06 is HSE06's energy and levels on r²SCAN+rVV10's orbitals, without self-consistency. The crystals' ionisation energies in HSE06, one-shot or self-consistent, against 9 from photoemission on oxides and GaN: 7% off on average (our mark is 10%), and 3 are too large in size; the changes between them are 71% off (mark 50%), and 24 of 27 go the right way. This missed our marks. A search with twice the effort, from another seed, found a lower form, by over 0.02 J/m², in 3 of 34 films with an ending or moved ions that keep their phase. The largest gain was 0.09 J/m², or 8% of their mean surface energy. The records give the forms so found, but a film with no such start may have missed as much. With hydrogen on the faces, the levels depend on which of several nearly tied arrangements is lowest. In 33 of our first 94 watered films with several forms, those within 0.1 eV of each other differed by over 0.5 eV in the vacuum's step, and by up to 1.9 eV, or 30% of an ionisation energy. One-shot gaps are wider than self-consistent ones by 10% in TiO2, 32% in CeO2, and within 5% of them in our other compounds that had both."], "members": [{"member": "n = 1", "note": "A film that we count as having left this phase is 0.07 J/m² lower in r²SCAN+rVV10.", "r²SCAN+rVV10": 4.14, "one-shot HSE06": 5.31, "HSE06": 5.21}, {"member": "n = 3", "note": "A film that we count as having left this phase is 0.04 J/m² lower in r²SCAN+rVV10.", "r²SCAN+rVV10": 3.68, "one-shot HSE06": 4.5, "HSE06": 4.29}], "agreement": {"margin": 0.05, "all methods": {"on_each_member's_sign": {"agree": 2, "disagree": 0}, "on_each_pair's_order": {"agree": 1, "disagree": 0}}, "one-shot HSE06 against r²SCAN+rVV10": {"on_each_member's_sign": {"agree": 2, "disagree": 0}, "on_each_pair's_order": {"agree": 1, "disagree": 0}, "mean_difference": 0.995, "mean_absolute_difference_as_percent_of_the_mean_size": 25.4, "mean_absolute_difference_in_changes_between_members_as_percent_of_their_mean_size": 76.1}, "HSE06 against r²SCAN+rVV10": {"on_each_member's_sign": {"agree": 2, "disagree": 0}, "on_each_pair's_order": {"agree": 1, "disagree": 0}, "mean_difference": 0.84, "mean_absolute_difference_as_percent_of_the_mean_size": 21.5, "mean_absolute_difference_in_changes_between_members_as_percent_of_their_mean_size": 100.0}}}, {"quantity": "the crystal's ionisation energy through the film's faces, as their mean, in eV", "methods_and_checks": ["Single points, in VASP unless another code is named, on r²SCAN+rVV10 structures that the learned potential PET-MAD searched, at 0 K with static nuclei. One-shot HSE06 is HSE06's energy and levels on r²SCAN+rVV10's orbitals, without self-consistency. The crystals' ionisation energies in HSE06, one-shot or self-consistent, against 9 from photoemission on oxides and GaN: 7% off on average (our mark is 10%), and 3 are too large in size; the changes between them are 71% off (mark 50%), and 24 of 27 go the right way. This missed our marks. A search with twice the effort, from another seed, found a lower form, by over 0.02 J/m², in 3 of 34 films with an ending or moved ions that keep their phase. The largest gain was 0.09 J/m², or 8% of their mean surface energy. The records give the forms so found, but a film with no such start may have missed as much. With hydrogen on the faces, the levels depend on which of several nearly tied arrangements is lowest. In 33 of our first 94 watered films with several forms, those within 0.1 eV of each other differed by over 0.5 eV in the vacuum's step, and by up to 1.9 eV, or 30% of an ionisation energy. One-shot gaps are wider than self-consistent ones by 10% in TiO2, 32% in CeO2, and within 5% of them in our other compounds that had both."], "members": [{"member": "n = 1", "note": "A film that we count as having left this phase is 0.07 J/m² lower in r²SCAN+rVV10.", "r²SCAN+rVV10": 6.59, "one-shot HSE06": 7.3, "HSE06": 7.21}, {"member": "n = 3", "note": "A film that we count as having left this phase is 0.04 J/m² lower in r²SCAN+rVV10.", "r²SCAN+rVV10": 5.58, "one-shot HSE06": 6.28, "HSE06": 6.16}], "agreement": {"margin": 0.05, "all methods": {"on_each_member's_sign": {"agree": 2, "disagree": 0}, "on_each_pair's_order": {"agree": 1, "disagree": 0}}, "one-shot HSE06 against r²SCAN+rVV10": {"on_each_member's_sign": {"agree": 2, "disagree": 0}, "on_each_pair's_order": {"agree": 1, "disagree": 0}, "mean_difference": 0.705, "mean_absolute_difference_as_percent_of_the_mean_size": 11.6, "mean_absolute_difference_in_changes_between_members_as_percent_of_their_mean_size": 1.0}, "HSE06 against r²SCAN+rVV10": {"on_each_member's_sign": {"agree": 2, "disagree": 0}, "on_each_pair's_order": {"agree": 1, "disagree": 0}, "mean_difference": 0.6, "mean_absolute_difference_as_percent_of_the_mean_size": 9.9, "mean_absolute_difference_in_changes_between_members_as_percent_of_their_mean_size": 4.0}}}, {"quantity": "the mean surface stress, in N/m", "methods_and_checks": ["Single points, in VASP unless another code is named, on r²SCAN+rVV10 structures that the learned potential PET-MAD searched, at 0 K with static nuclei. One-shot HSE06 is HSE06's energy and levels on r²SCAN+rVV10's orbitals, without self-consistency. It hasn't been checked against measurements. A search with twice the effort, from another seed, found a lower form, by over 0.02 J/m², in 3 of 34 films with an ending or moved ions that keep their phase. The largest gain was 0.09 J/m², or 8% of their mean surface energy. The records give the forms so found, but a film with no such start may have missed as much."], "members": [{"member": "n = 1", "note": "A film that we count as having left this phase is 0.07 J/m² lower in r²SCAN+rVV10.", "r²SCAN+rVV10": 2.52}, {"member": "n = 3", "note": "A film that we count as having left this phase is 0.04 J/m² lower in r²SCAN+rVV10.", "r²SCAN+rVV10": 2.13}]}]}